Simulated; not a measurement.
{"formula": "CoRh2Ga8", "space_group": "C2/m", "property": "electric field gradients and quadrupole couplings", "method": {"name": "r²SCAN", "program": "dft", "known_error": "In our tests on 74 crystals, 83 quadrupole couplings of various elements lay typically 10% from the measured ones, and within 25% four times in five, though small ones can be far off."}, "notes": ["The gradients are for atoms at rest. Vzz is the tensor's principal value of largest size. A coupling is the size of eQVzz/h, for the isotope's tabulated quadrupole moment Q (Stone, IAEA, INDC(NDS)-0833, 2021). A site's number counts its element's sites in the structure's order.", "The remaining notes are on the crystal's structure and ground state.", "r²SCAN puts the magnetic metals Cr, Fe and Co too low in energy beside many of their compounds, so one that has been made can seem unstable, most of all where that element is among its competing phases."], "caution": "Some of these results are doubtful; see the notes after them.", "values": {"sites": {"Co": {"Vzz_1e21_V_per_m2": -2.65, "asymmetry": 0.98, "isotope": "59Co", "quadrupole_coupling_size_MHz": 26.9, "highest_NQR_line_MHz": 5.16}, "Rh": {"Vzz_1e21_V_per_m2": -2.15, "asymmetry": 1.0}, "Ga1": {"Vzz_1e21_V_per_m2": -11.8, "asymmetry": 0.78, "Vzz_axis": "towards a neighbouring Co", "isotope": "69Ga", "quadrupole_coupling_size_MHz": 49.0, "highest_NQR_line_MHz": 26.9}, "Ga2": {"Vzz_1e21_V_per_m2": 6.72, "asymmetry": 0.86, "Vzz_axis": "at 82° to its shortest bond (to Co)", "isotope": "69Ga", "quadrupole_coupling_size_MHz": 27.8, "highest_NQR_line_MHz": 15.5}, "Ga3": {"Vzz_1e21_V_per_m2": 8.25, "asymmetry": 0.35, "Vzz_axis": "along a (towards a neighbouring Ga)", "isotope": "69Ga", "quadrupole_coupling_size_MHz": 34.1, "highest_NQR_line_MHz": 17.4}, "Ga4": {"Vzz_1e21_V_per_m2": 7.49, "asymmetry": 0.57, "Vzz_axis": "along a", "isotope": "69Ga", "quadrupole_coupling_size_MHz": 31.0, "highest_NQR_line_MHz": 16.3}}}, "structure": {"cell": {"a": 16.568, "b": 3.964, "c": 5.211, "beta": 104.59}, "sites": [["Co", "2a", 0, 0, 0], ["Rh", "4i", 0.308, 0, 0.3814], ["Ga", "4i", 0.1022, 0, 0.7591], ["Ga", "4i", 0.139, 0, 0.2946], ["Ga", "4i", 0.2777, 0, 0.8679], ["Ga", "4i", 0.4737, 0, 0.7197]], "relaxed_in": "r²SCAN", "starting_structure": "a calculated one from the Alexandria database"}, "ground_state": {"method": "r²SCAN", "program": "dft", "energy_above_hull_meV_per_atom": 75, "magnetic_order": "none"}, "notes_on_the_results": {"notes": ["By Löwdin's projections, Ga1's p orbital along the axis of Vzz holds 0.78 electrons, and the two across it 0.57 each on average; Ga3's p orbital along the axis of Vzz holds 0.58 electrons, and the two across it 0.74 each on average; Ga4's p orbital along the axis of Vzz holds 0.59 electrons, and the two across it 0.72 each on average. These counts move charge from anions to cations, so they compare only between sites with like neighbours, and to about 0.03 electron. In our tests such counts followed large changes of a gradient, but not always those of about 10%.", "At Co and Rh, a coarser mesh of k-points may change the gradient by up to a quarter, or by 0.04 × 10²¹ V/m² where it is small.", "Where the asymmetry is near 1, Vzz's sign and axis say little."]}, "run_times": {"this_property": ["r²SCAN single point with electric field gradients, 2 runs (11 atoms): 10 s (630 k-points) and 35 s (1,200 k-points) on 16 vCPUs.", "r²SCAN single point (11 atoms, 630 k-points): 35 s on 16 vCPUs (Intel Xeon).", "Together these used 21 vCPU-minutes."]}}